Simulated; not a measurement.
{"formula": "Gd6WO12", "space_group": "R-3", "property": "band gap and magnetic moments under pressure", "method": {"name": "r²SCAN, from cells of slightly less and more volume with the shape and atoms relaxed, at 0 K", "program": "dft", "known_error": "In our tests of r²SCAN on nine mostly stiff crystals without moments, the gap's dE/d ln V was on average 1.0 eV from the measured one and its dE/dP 7 meV per GPa, though a soft crystal's error per GPa can be many times that, and those tests say nothing of a magnet's slopes."}, "notes": ["The slopes leave out spin–orbit coupling, which can change them.", "The remaining notes are on the crystal's structure and ground state.", "In a wide-gap oxide of Ti, V, Nb, Ta, Mo or W, the gap in r²SCAN is typically 0 to 15% below the measured edge of absorption, by our tests.", "With spin–orbit coupling a gap in r²SCAN is usually too narrow, so it needn't be nearer the real one than the gap without.", "r²SCAN can choose the wrong magnetic order, or give one to a crystal that really has none."], "values": {"gap_slope_with_pressure_meV_per_GPa": -18.7, "gap_slope_with_log_volume_eV": 2.82, "least_direct_gap_slope_with_log_volume_eV": 2.84, "log_moment_slope_with_log_volume": 0.02, "hydrostatic_bulk_modulus_GPa": 150}, "structure": {"cell": {"a": 9.896, "c": 9.472}, "sites": [["Gd", "18f", 0.0441, 0.2558, 0.6448], ["W", "3a", 0, 0, 0], ["O", "18f", 0.034, 0.2242, 0.4013], ["O", "18f", 0.0386, 0.1808, 0.8893]], "relaxed_in": "r²SCAN", "starting_structure": "a calculated one from the Materials Project"}, "ground_state": {"method": "r²SCAN", "program": "dft", "energy_above_hull_meV_per_atom": 0, "band_gap_eV": 3.25, "band_gap_with_spin_orbit_eV": 3.13, "magnetic_order": "antiferromagnetic"}, "notes_on_the_results": {"notes": ["With 2% less and more volume (steps of 0.02 in ln V), and the shape and atoms relaxed, in the same magnetic order, the pressure changes by +3.14 and −2.87 GPa, which is a bulk modulus of 150 GPa. Each 1% of volume changes a by 0.33% and c by 0.34%.", "The r²SCAN gap changes by −55 meV when squeezed and by +58 meV when stretched, so dE/d ln V is 2.82 eV and dE/dP is −18.7 meV per GPa.", "The least direct gap changes by −55 meV when squeezed and by +59 meV when stretched, so its dE/d ln V is 2.84 eV and its dE/dP is −18.9 meV per GPa.", "The integral of the spin density's size, which is 2.22 μB per atom, changes by −0.04% when squeezed and by +0.04% when stretched, so d ln m/d ln V is 0.02."]}, "run_times": {"this_property": ["r²SCAN relaxation in a fixed cell, 5 runs (19 atoms, 160 k-points, spin-polarised): from 83 s to 3.8 min (both of those: 3 steps) on 16 vCPUs, summing to 14 min.", "r²SCAN single point with band energies, 3 runs (19 atoms, 160 k-points, bands at 43 k-points, spin-polarised): 48 s to 1.8 min each on 16 vCPUs, summing to 3.5 min.", "Together these used 4.5 vCPU-hours."]}}